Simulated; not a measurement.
{"formula": "Hf3WAl8", "space_group": "R3m", "property": "electric field gradients and quadrupole couplings", "method": {"name": "r²SCAN", "program": "dft", "known_error": "In our tests on 74 crystals, 83 quadrupole couplings of various elements lay typically 10% from the measured ones, and within 25% four times in five, though small ones can be far off."}, "notes": ["The gradients are for atoms at rest. Vzz is the tensor's principal value of largest size. A coupling is the size of eQVzz/h, for the isotope's tabulated quadrupole moment Q (Stone, IAEA, INDC(NDS)-0833, 2021). A site's number counts its element's sites in the structure's order.", "Spin–orbit coupling is left out, which can move the gradients at and beside Hf and W. In our tests it moved some heavy elements' by next to nothing, and Bi's in Bi₂Se₃ by over half.", "We haven't compared a gradient at W with measurement, so the known error doesn't cover it."], "caution": "Some of these results are doubtful; see the notes after them.", "structure": {"cell": {"a": 5.178, "c": 25.424}, "sites": [["Hf", "3a", 0, 0, 0], ["Hf", "3a", 0, 0, 0.1274], ["Hf", "3a", 0, 0, 0.5053], ["W", "3a", 0, 0, 0.6262], ["Al", "3a", 0, 0, 0.3145], ["Al", "3a", 0, 0, 0.8151], ["Al", "9b", 0.1664, 0.8336, 0.3971], ["Al", "9b", 0.1661, 0.8339, 0.8987]], "relaxed_in": "r²SCAN", "starting_structure": "a calculated one from the Alexandria database"}, "values": {"sites": {"Hf1": {"Vzz_1e21_V_per_m2": -1.32, "asymmetry": 0.0, "isotope": "177Hf", "quadrupole_coupling_size_MHz": 107, "highest_NQR_line_MHz": 23.0}, "Hf2": {"Vzz_1e21_V_per_m2": -0.28, "asymmetry": 0.0, "isotope": "177Hf", "quadrupole_coupling_size_MHz": 22.8, "highest_NQR_line_MHz": 4.88}, "Hf3": {"Vzz_1e21_V_per_m2": -0.87, "asymmetry": 0.0, "isotope": "177Hf", "quadrupole_coupling_size_MHz": 70.9, "highest_NQR_line_MHz": 15.2}, "W": {"Vzz_1e21_V_per_m2": -2.04, "asymmetry": 0.0}, "Al1": {"Vzz_1e21_V_per_m2": -0.49, "asymmetry": 0.0, "Vzz_axis": "along c", "isotope": "27Al", "quadrupole_coupling_size_MHz": 1.72, "highest_NQR_line_MHz": 0.516}, "Al2": {"Vzz_1e21_V_per_m2": 0.72, "asymmetry": 0.0, "Vzz_axis": "along c", "isotope": "27Al", "quadrupole_coupling_size_MHz": 2.56, "highest_NQR_line_MHz": 0.769}, "Al3": {"Vzz_1e21_V_per_m2": -0.58, "asymmetry": 0.58, "Vzz_axis": "at right angles to c", "isotope": "27Al", "quadrupole_coupling_size_MHz": 2.06, "highest_NQR_line_MHz": 0.584}, "Al4": {"Vzz_1e21_V_per_m2": -0.46, "asymmetry": 0.5, "Vzz_axis": "at 53° to its shortest bond (to Al)", "isotope": "27Al", "quadrupole_coupling_size_MHz": 1.63, "highest_NQR_line_MHz": 0.468}}}, "ground_state": {"method": "r²SCAN", "program": "dft", "energy_above_hull_meV_per_atom": 92, "magnetic_order": "none"}, "notes_on_the_results": {"notes": ["By Löwdin's projections, Al1's p orbital along the axis of Vzz holds 0.71 electrons, and the two across it 0.82 each on average; Al2's p orbital along the axis of Vzz holds 0.68 electrons, and the two across it 0.83 each on average; Al3's p orbital along the axis of Vzz holds 0.84 electrons, and the two across it 0.75 each on average. These counts move charge from anions to cations, so they compare only between sites with like neighbours, and to about 0.03 electron. In our tests an imbalance of under 0.2 electron followed the gradient poorly.", "At Hf1, Hf2, Hf3 and W, a coarser mesh of k-points may change the gradient by up to a quarter, or by 0.04 × 10²¹ V/m² where it is small."]}, "run_times": {"this_property": ["r²SCAN single point with electric field gradients (12 atoms, 864 k-points): 19 s on 16 vCPUs (Intel Xeon).", "r²SCAN single point with electric field gradients (12 atoms, 500 k-points): 22 s on 4 vCPUs (AMD EPYC).", "r²SCAN single point (12 atoms, 500 k-points): 56 s on 4 vCPUs (Intel Xeon).", "Together these used 10 vCPU-minutes."]}}